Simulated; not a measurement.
{"formula": "MnNbF6", "space_group": "P-1", "property": "electric field gradients and quadrupole couplings", "method": {"name": "r²SCAN+U (U = 1.7 eV on Mn)", "program": "dft", "known_error": "In our tests on 74 crystals, none a known magnet or with a U, 83 quadrupole couplings lay typically 10% from the measured ones, but small ones can be far off, and in four salts with nearly degenerate d orbitals Fe's Mössbauer splittings were mostly 1.6 to 3 times too large."}, "notes": ["The gradients are for atoms at rest. Vzz is the tensor's principal value of largest size. A coupling is the size of eQVzz/h, for the isotope's tabulated quadrupole moment Q (Stone, IAEA, INDC(NDS)-0833, 2021). A site's number counts its element's sites in the structure's order.", "The gradients are those of the magnetic state, whose order, uneven filling of the orbitals or slight distortion can give a site a gradient or an asymmetry that the structure's symmetry forbids. Where it makes a site's atoms differ, the largest is given. An NQR line leaves out the hyperfine field of that order, which would split it.", "The remaining notes are on the crystal's structure and ground state.", "r²SCAN+U can choose the wrong magnetic order, or give one to a crystal that really has none."], "caution": "Some of these results are doubtful; see the notes after them.", "values": {"sites": {"Mn": {"Vzz_1e21_V_per_m2": 1.81, "asymmetry": 0.33, "isotope": "55Mn", "quadrupole_coupling_size_MHz": 14.4, "highest_NQR_line_MHz": 4.23}, "Nb": {"Vzz_1e21_V_per_m2": -11.6, "asymmetry": 0.91, "Vzz_axis": "at 64° to its shortest bond (to F)", "isotope": "93Nb", "quadrupole_coupling_size_MHz": 90.1, "highest_NQR_line_MHz": 14.0}, "F1": {"Vzz_1e21_V_per_m2": 6.82, "asymmetry": 0.35}, "F2": {"Vzz_1e21_V_per_m2": 7.5, "asymmetry": 0.25}, "F3": {"Vzz_1e21_V_per_m2": 7.71, "asymmetry": 0.39}}}, "structure": {"cell": {"a": 5.231, "b": 5.313, "c": 5.599, "alpha": 64.14, "beta": 64.56, "gamma": 62.1}, "sites": [["Mn", "1a", 0, 0, 0], ["Nb", "1h", 0.5, 0.5, 0.5], ["F", "2i", 0.1546, 0.3672, 0.7414], ["F", "2i", 0.2592, 0.8629, 0.2631], ["F", "2i", 0.3635, 0.7398, 0.7521]], "relaxed_in": "r²SCAN+U (U = 1.7 eV on Mn)", "starting_structure": "a measured one from the Crystallography Open Database"}, "ground_state": {"method": "r²SCAN+U", "program": "dft", "energy_above_hull_meV_per_atom": 0, "magnetic_order": "antiferromagnetic", "kind_of_order_is_decided_in_this_method": false}, "notes_on_the_results": {"notes": ["By Löwdin's projections, Nb's d orbitals hold 2.85 electrons, and dxy + dx²−y² − (dxz + dyz)/2 − dz² is −0.58, with z along the axis of Vzz. These counts move charge from anions to cations, so they compare only between sites with like neighbours, and to about 0.03 electron. A positive imbalance makes Vzz more positive, but uneven p orbitals, which aren't counted, often outweigh it.", "Where the asymmetry is near 1, Vzz's sign and axis say little.", "The remaining notes are on the crystal's structure and ground state.", "The crystal's relaxation began in space group R-3 with 8 atoms in the primitive cell, and didn't keep that symmetry.", "The magnetic order is undecided, since the lowest states are too close to rank with confidence.", "The gap depends on the order: in r²SCAN+U and on the same k-points, another state, with a net moment of 4.0 μB per formula unit, has a gap that is 0.12 eV narrower.", "The crystal has moments on Nb, which has no U, and in our tests on such compounds the gap in r²SCAN+U was typically a third of HSE06's."]}, "run_times": {"this_property": ["r²SCAN+U single point with electric field gradients (16 atoms, 200 k-points, spin-polarised): 41 s on 16 vCPUs (AMD EPYC).", "r²SCAN+U single point (16 atoms, 200 k-points, spin-polarised): 72 s on 16 vCPUs (AMD EPYC).", "Together these used 30 vCPU-minutes."]}}